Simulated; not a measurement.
{"material": "amorphous Al₈₅W₁₅ oxide", "nominal_atomic_percent": {"Al": 31.19, "O": 63.3, "W": 5.5}, "how_its_cells_were_made": "The learned potential PET-MAD-S 1.6 cooled 6 melts of about 103 atoms (starting temperature 3000 to 3600 K) at 66 to 79 K/ps, with its pressure corrected to DFT's, to 45% of their starting temperature, and then to 300 K in a few ps. VASP, in r²SCAN+rVV10 without spin, then relaxed each glass's atoms and volume at 0 K. Springs kept the hot anions from pairing. So fast a quench leaves more disorder than a real glass has, and the composition may really crystallise or unmix.", "cells": 6, "density": {"method": "The volume that VASP's r²SCAN+rVV10 gave after the learned potential's quench.", "known_error": "It was 4% from the measured density (root mean square) in 45 oxide glasses and dense films.", "g_per_cm3": 4.07}, "thermal_conductivity": {"method": "Calculated by the harmonic theory of Allen and Feldman, in r²SCAN+rVV10 without spin, by our plane-wave PAW DFT code. That relaxed each cell's atoms again at its volume, to 0.003 eV/Å, and found its force constants by perturbation theory, at 500 eV and Γ. They were interpolated to 4×4×4 wavevectors, with the long-ranged forces of the Born charges. A mode's diffusivity sums its couplings to the others by the heat flux, and we gave that sum's delta function a Gaussian's standard deviation of 1.4 to 1.5 meV, which is four spacings of the lower half of the modes. The modes have Bose–Einstein statistics, and the structure is frozen at every temperature. Anharmonicity, the long free paths of sound waves, any electrons' heat and a film's interfaces are left out.", "known_error": "It usually reads low, and it failed its check on films. For about 55 bulk oxide glasses at room temperature, it gave a median 0.8 of the measured value, and 0.65 to 1.1 for eight in ten. About a quarter of those were measured as diffusivities, which we multiplied by our own heat capacities. For 19 oxide and nitride films the median was 0.8 too, but that range was 0.5 to 1.6, and it predicted the changes between one laboratory's films no better than assuming none. In–Zn and In–Ga–Zn oxides read 0.45 to 0.75, and no oxide of Hf or Zr could be checked. Other temperatures are nearly unchecked, and the cold values can be much lower still, as Si₃N₄'s was at 100 K.", "numerical_tests": "In tests on three to fourteen oxide cells each, other k-points, a higher cutoff or HSE06 moved the value at 300 K by under 2%. Twice the atoms moved Al₂O₃'s by 2%, and SiO₂'s by −1 ± 8%. VASP's force constants, with our own sum, agreed within 3% in two cells.", "at_300_k_w_per_m_k": 1.08, "its_standard_error_over_the_cells": 0.03, "by_cell_at_300_k_w_per_m_k": {"1": 1.16, "2": 1.13, "3": 0.994, "4": 1.04, "5": 1.12, "6": 1.03}, "thermal_diffusivity_at_300_k_mm2_per_s": 0.463, "by_temperature_w_per_m_k": {"100 K": 0.419, "150 K": 0.657, "200 K": 0.841, "250 K": 0.977, "300 K": 1.08, "400 K": 1.21, "500 K": 1.29, "600 K": 1.33}}, "minimum_thermal_conductivity": {"method": "Cahill and Pohl's formula, for comparison, with the speeds of sound from Voigt's averages of VASP's r²SCAN+rVV10 elastic constants. For those a learned potential proposed how the ions follow a strain.", "known_error": "For about 75 oxides and nitrides, the value at 300 K was a median 1.0 times the measured one, and 0.7 to 1.6 for eight in ten. Such cells' Young's moduli average about a fifth under the measured ones, so the speeds are probably a tenth low.", "longitudinal_and_transverse_speeds_km_per_s": [6.26, 3.48], "at_300_k_w_per_m_k": 1.2, "at_high_temperature_w_per_m_k": 1.4}, "thermodynamics": {"method": "Our harmonic sums over the same r²SCAN+rVV10 modes of our DFT code, at constant volume.", "known_error": "They weren't checked against measurements. They leave out anharmonicity, expansion, the glass transition and the configurational entropy.", "heat_capacity_j_per_g_k": {"100 K": 0.184, "150 K": 0.307, "200 K": 0.414, "250 K": 0.502, "300 K": 0.572, "400 K": 0.668, "500 K": 0.728, "600 K": 0.765}, "vibrational_entropy_at_300_k_j_per_k_and_mole_of_atoms": 14.6, "zero_point_energy_mev_per_atom": 88.2}, "vibrations": {"method": "Our sums over the same harmonic r²SCAN+rVV10 modes and Allen–Feldman diffusivities of our DFT code, with the cells pooled. A participation ratio is 1 where all atoms share a mode's energy equally.", "known_error": "They weren't checked against measurements. In four cells of various glasses, VASP's wavenumbers agreed within about 5 cm⁻¹ (root mean square). So small a cell describes the lowest band poorly, and overstates a localised mode's participation ratio.", "columns": ["per cent of the modes", "their mean diffusivity in mm²/s", "per cent of the conductivity at 300 K", "their mean participation ratio at Γ", "per cent of the infrared intensity at Γ, by the Born charges of every cell"], "by_wavenumber_per_cm": {"0 to 100": [4.8, 0.676, 10.5, 0.14, 0.3], "100 to 200": [11.3, 0.54, 19.1, 0.41, 1.8], "200 to 300": [14.2, 0.552, 22.9, 0.48, 4.6], "300 to 400": [14.8, 0.494, 19.2, 0.46, 9.7], "400 to 500": [12.1, 0.428, 11.8, 0.43, 10.7], "500 to 600": [11.0, 0.347, 7.3, 0.36, 15.2], "600 to 700": [9.4, 0.277, 4.1, 0.31, 18.7], "700 to 800": [8.2, 0.242, 2.5, 0.25, 18.3], "800 to 900": [7.4, 0.249, 1.8, 0.21, 13.2], "900 to 1000": [4.8, 0.23, 0.8, 0.14, 5.5], "1000 to 1100": [2.1, 0.083, 0.1, 0.05, 2.1]}}, "dielectric_response": {"method": "Perturbation theory in r²SCAN+rVV10 by our DFT code, on a shifted 2×2×2 mesh, with the ions' part from the harmonic modes at Γ. One soft mode can dominate that part in a cell, so these are medians over every cell.", "known_error": "These weren't themselves checked against measurements. In 356 oxide cells both constants were a median 2% above those of a method in VASP, whose static constant erred by about 25% against measured oxides. That one was 1.6 to 1.8 times too high for five of nine films with much La or Zr, and only 0.4 to 0.6 of the four highest measured constants, those of Nb₂O₅, SrTa₂O₆, LaLuO₃ and a bismuth borate.", "electronic_dielectric_constant": 3.06, "static_dielectric_constant": 9.04, "mean_born_charges_e": {"Al": 2.89, "O": -1.86, "W": 5.0}}, "run_times": ["r²SCAN+rVV10 relaxation, perturbation theory with a field and Allen–Feldman sums in our DFT code, 6 runs (100 to 104 atoms): 354 to 423 s each on 16 vCPUs (AMD EPYC)."]}